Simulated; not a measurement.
{"formula": "Rb2P3", "space_group": "Fmmm", "property": "band gap", "method": {"name": "HSE06, without phonons or spin–orbit coupling, but for the values that name the coupling", "program": "dft", "known_error": "In our tests on 150 semiconductors to which it gave 1 to 4 eV, HSE06 missed the measured gap by 0.3 eV on average, and was up to about 1 eV too narrow in ionic ones."}, "notes": ["Coordinates of k are in the reciprocal axes of the conventional cell."], "values": {"band_gap_eV": 1.35, "gap_type": "direct", "valence_top_at": "zone-boundary point k = (0, 1, 0)", "conduction_bottom_at": "zone-boundary point k = (0, 1, 0)", "least_direct_gap_eV": 1.35, "band_gap_with_spin_orbit_eV": 1.35}, "structure": {"cell": {"a": 8.931, "b": 9.609, "c": 14.53}, "sites": [["Rb", "8f", 0.25, 0.25, 0.25], ["Rb", "8h", 0, 0.22, 0], ["P", "8i", 0, 0, 0.3508], ["P", "16n", 0.2083, 0, 0.4259]], "relaxed_in": "r²SCAN+rVV10", "starting_structure": "a measured one from the Crystallography Open Database"}, "ground_state": {"method": "r²SCAN+rVV10", "program": "dft", "energy_above_hull_meV_per_atom": 0, "band_gap_eV": 0.93, "magnetic_order": "none"}, "notes_on_the_results": {"notes": ["Spin–orbit coupling doesn't change the gap in r²SCAN on this structure, and so is taken not to change HSE06's."]}, "run_times": {"this_property": ["HSE06 single point with band energies (10 atoms, 45 k-points, bands at 7 k-points): 27 s on 16 vCPUs (AMD EPYC).", "r²SCAN single point, 2 runs (10 atoms): 9 s (32 k-points) and 14 s (147 k-points) on 4 vCPUs (AMD EPYC).", "r²SCAN single point with band energies, 2 runs (10 atoms, 32 k-points): 5 s (bands at 19 k-points) and 14 s (bands at 65 k-points) on 4 vCPUs (AMD EPYC).", "r²SCAN+SOC single point with band energies (10 atoms, 32 k-points, with a search for the band edges over many further k-points): 15 s on 16 vCPUs (AMD EPYC).", "Together these used 14 vCPU-minutes.", "Of these, the runs added for a study of the band edges with spin–orbit coupling (methods run: r²SCAN, r²SCAN+SOC) used 6.8 vCPU-minutes.", "A calculation may also rest on runs that weren't added for it."]}}